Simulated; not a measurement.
{"formula": "BAs", "crystal": "BAs", "space_group": "F-43m", "property": "how much a point defect lowers the lattice thermal conductivity", "of": {"defect": "Cl on As's site", "site": "4c (0.25, 0.25, 0.25)", "charge": 1, "unpaired_electrons": 1, "masses_amu": {"Cl": 35.4, "As": 74.9}, "1e20_per_cm3_as_percent_of_the_atoms": 0.14}, "method": {"programs": "VASP 6.6.1, with our own scripts for the relaxations and force constants", "steps": ["The defect's spin and starting structure were taken from a separate search of ours in VASP, among several structures. By that search's energies in r²SCAN, set against HSE06's band edges, this is its stable charge for Fermi levels from 0.33 to 0.91 eV above the valence-band top, in a gap of 1.83 eV.", "The aim was to relax it in r²SCAN in supercells of 64 and 216 sites, and in HSE06 and PBEsol in 64, in a uniform background charge, and to take its force constants from moving the nearby atoms by ±0.02 Å, for its scattering of phonons. The runs have a cutoff of 420 eV and one k-point, away from Γ, but for r²SCAN's relaxation in the small supercell, which has 4 symmetric ones."], "sites_in_the_supercells": {"small": 64, "large": 216}}, "no_result": "Its force constants in r²SCAN, in the small supercell, leave one distortion unstable, but relaxing along that gained under 1 meV. So either its well is too flat for these force constants to resolve, or the single k-point has softened it, and no harmonic scattering rates can be given.", "structure": {"host": {"cell_in_Å": {"r²SCAN": {"a": 4.787}, "HSE06": {"a": 4.768}, "PBEsol": {"a": 4.778}}, "sites_in_r²SCAN": [["B", "4a", 0.0, 0.0, 0.0], ["As", "4c", 0.25, 0.25, 0.25]], "starting_structure": "a measured one from the Crystallography Open Database"}}, "notes": ["VASP prints its BRMIX warning once in a charged cell's first, rough run, since that starts from neutral atoms' density. That one is harmless."], "run_times": ["r²SCAN relaxation in VASP, 2 runs (64 atoms): 380 to 581 s each on 32 vCPUs (AMD EPYC, Intel Xeon).", "r²SCAN relaxation in VASP, 3 runs (64 atoms): 73 to 445 s each on 16 vCPUs (AMD EPYC, Intel Xeon).", "r²SCAN force constants in VASP, 2 runs (64 atoms): 308 to 1,739 s each on 16 vCPUs (AMD EPYC).", "the change in the force constants, and the supercell's stability: 1 s on 4 vCPUs (AMD EPYC)."]}